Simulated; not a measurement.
{"formula": "HfZrAg4", "space_group": "P4/mmm", "property": "optical response and colour of a metal", "method": {"name": "r²SCAN", "program": "dft", "known_error": "In our tests on 21 metals, its reflectance near 633 nm missed the measured one by 4 percentage points in the median, but by 19 to 28 in copper, TiN and AuAl₂, and in an earlier test by 38 in VN."}, "notes": ["The spectrum is that of independent particles, without local fields or spin–orbit coupling. The free electrons' damping isn't calculated, but taken as 0.1 eV. The transitions between bands are smeared by 0.1 eV, and their lifetimes, which would smooth peaks and dips, are left out.", "A reflectance is a flat surface's at normal incidence, and the colour is that of its mirror reflection in daylight. They and ε are means over polarisations. The film is free-standing and has that mean ε, and the sunlight is AM1.5G. The sphere is far smaller than the wavelength, and a value for a range is a mean over photon energy.", "r²SCAN puts the filled d bands of Ag too high, so any transitions from them begin too low, in a true metal by some tenths of an eV. These are the figures of the magnetic order that is given, and can change much with that order. The plasma energy and colour can be far off if the moments are false.", "The lowest plasmon is taken as the first energy at which ε₁ rises through zero with an ε₂ under 2, or under 5 if that zero is sharp. The strongest peak of energy loss can lie far higher. Over 8 eV ε₁ often grazes zero, so the plasmon can be many eV wide, and another zero could have counted. Its energy hasn't been tested against measurement."], "caution": "The crystal's structure or ground state is in some doubt; see the notes after the results.", "structure": {"cell": {"a": 3.519, "c": 9.035}, "sites": [["Hf", "1a", 0, 0, 0], ["Zr", "1d", 0.5, 0.5, 0.5], ["Ag", "2g", 0, 0, 0.3247], ["Ag", "2h", 0.5, 0.5, 0.1689]], "relaxed_in": "r²SCAN", "starting_structure": "a calculated one from the Open Quantum Materials Database"}, "values": {"unscreened_plasma_energy_of_free_electrons_eV": 3.08, "least_unscreened_plasma_energy_over_polarisations_eV": 2.53, "polarisation_of_plasmon_and_onset": "across c", "lowest_plasmon_eV": 11.09, "interband_onset_eV": null, "reflectance_percent": {"450 nm": 50, "550 nm": 54, "633 nm": 55, "650 nm": 55}, "permittivity_at_633_nm": {"ε1": 1.2, "ε2": 24}, "interband_ε2": {"0.5 eV": 22, "0.75 eV": 32, "1 eV": 34, "1.25 eV": 24, "1.5 eV": 24, "2 eV": 23, "3 eV": 9.4, "5 eV": 9.2}, "colour_CIELAB": {"L*": 79, "a*": -1, "b*": 4, "C*": 4}, "sunlight_absorbed_by_an_opaque_piece_percent": 46, "daylight_through_a_10_nm_film_percent": 23, "width_of_hyperbolic_range_eV": 0.0, "absorption_of_a_small_sphere_in_water_um2_per_um3": {"400 to 700 nm": 17, "700 to 1350 nm": 4.9}, "mean_interband_ε2_from_800_to_2500_nm": 28}, "ground_state": {"method": "r²SCAN", "program": "dft", "energy_above_hull_meV_per_atom": 62, "magnetic_order": "ferrimagnetic", "kind_of_order_is_decided_in_this_method": false}, "notes_on_the_results": {"notes": ["The free electrons' plasma energy is 3.08 eV (3.3 across c and 2.5 along c). The plasmon is given for light polarised across c, where the crystal conducts best. That polarisation's ε₁ first rises through zero at 0.57 eV, but with an ε₂ of 23 that is too damped to count as a plasmon. The lowest zero that is sharp, or has little loss, is the plasmon at 11.09 eV.", "Up to 8 eV, the mean ε₂ of the transitions between bands has local peaks of 37 at 0.9 eV and 10 at 4.7 eV. For light polarised across c, the ε₂ of the transitions between bands is already over 1 at 0.3 eV, the lowest energy that is looked at, so no onset is given. A clear window, in which it stays under 1 just above the plasmon, is looked for only where the plasmon lies under 5 eV.", "At 633 nm, depending on the polarisation, it reflects 52% across c and 61% along c, a contrast of 9 points.", "The absorption of a small sphere of it in water has no strong, clear peak between 0.5 and 5 eV, but rises to 52 μm² per μm³ by 5 eV. The sphere's plasmon needs ε₁ near −3.5 and a small ε₂.", "From 1.97 eV to 3.61 eV, ε₁ is negative for one polarisation and positive for another, and that is the widest of several such stretches. But to count as hyperbolic it has to be larger in size than ε₂ in both, and no such range is 0.05 eV wide. Within that stretch it comes nearest at 3.28 eV, where ε is 2.8 + 11i across c and −1.8 + 6.3i along c.", "The remaining notes are on the crystal's structure and ground state.", "The magnetic order is undecided, since the lowest states are too close to rank with confidence. DFT often gives a metal weak moments that the real one lacks, so this one's may not be real."]}, "run_times": {"this_property": ["r²SCAN single point with independent-particle optics (6 atoms, 784 k-points, 196-point k-mesh for the optics, 103 bands, k·p interpolation between the k-points, spin-polarised): 78 s on 4 vCPUs (AMD EPYC)."]}}